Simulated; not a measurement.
{"formula": "YMnIrGe2", "space_group": "I-4m2", "property": "plasma frequency and Fermi velocity", "method": {"name": "r²SCAN", "program": "The DFT code and BoltzTraP2 26.3.1", "known_error": "In our tests on 28 metals, its plasma frequencies missed the measured ones by 13% in the median and were mostly too high, most of all in the magnets Fe and FeSn, at 1.7 and 2.6 times the measured."}, "notes": ["BoltzTraP2 interpolated the bands from 314 irreducible k-points. The sums over the Fermi surface are at 300 K, without spin–orbit coupling, averaged over magnetic domains. The plasma frequency is Drude's, unscreened. All electrons are taken to have one mean free path λ, which isn't calculated. Correlations that make electrons heavier are left out.", "These are the figures of the magnetic order that is given, and can change much with that order.", "The remaining notes are on the crystal's structure and ground state.", "r²SCAN can give a metal moments that are too large, or that the real one lacks, and can choose the wrong order."], "caution": "The crystal's structure or ground state is in some doubt; see the notes after the results.", "structure": {"cell": {"a": 4.023, "c": 10.803}, "sites": [["Y", "2a", 0, 0, 0], ["Mn", "2c", 0, 0.5, 0.25], ["Ir", "2d", 0, 0.5, 0.75], ["Ge", "4e", 0, 0, 0.3855]], "relaxed_in": "r²SCAN", "starting_structure": "a calculated one from the Alexandria database"}, "values": {"plasma_frequency_eV": 2.41, "rms_fermi_velocity_1e5_m_per_s": 3.4, "resistivity_times_mean_free_path_1e-16_ohm_m2": 31.3}, "ground_state": {"method": "r²SCAN", "program": "dft", "energy_above_hull_meV_per_atom": 0, "magnetic_order": "antiferromagnetic"}, "notes_on_the_results": {"notes": ["On their own k-mesh, these sums have 0.34 states per eV and atom at the Fermi level.", "The resistivity times λ is 32.3 × 10⁻¹⁶ Ω m² in the ab plane and 29.4 along c, with a harmonic mean of 31.3.", "The remaining notes are on the crystal's structure and ground state.", "In its magnetic order, a distortion shifts atoms by up to 0.01 Å, which is averaged out in the structure that is given."]}, "run_times": {"this_property": ["r²SCAN single point with band energies, 3 runs (10 atoms, 540 k-points, spin-polarised): from 30 s (bands at 134 k-points) to 63 s (bands at 314 k-points) on 16 vCPUs (AMD EPYC), summing to 2.5 min.", "BoltzTraP2, band interpolation and Boltzmann transport, 2 runs (10 atoms, 10 bands): 3 s (134 irreducible k-points) and 4 s (314 irreducible k-points) on 4 vCPUs (AMD EPYC).", "Together these used 40 vCPU-minutes."]}}